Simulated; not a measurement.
{"formula": "SmScSi", "space_group": "I4/mmm", "property": "magnetic moments under pressure", "method": {"name": "r²SCAN, from cells of slightly less and more volume with the shape and atoms relaxed, at 0 K", "program": "our DFT code", "known_error": "In our tests of r²SCAN on three strongly magnetic metals, the net moment's fall with pressure was within 12% of the measured one in two of them, but three times too small in YFe₂, and in 29 crystals whose d ln m/d ln V was 1 or more, another meta-GGA found no magnetic order in half, and typically differed by a factor of two in the rest; none of those tests used our PAW files with 4f in the core."}, "notes": ["The remaining notes are on the crystal's structure and ground state.", "Sm is calculated as trivalent, with its 4f electrons held in the core, so their moment and levels are left out. Its PAW file is pslibrary's, regenerated with an added f projector that was set by agreement with VASP.", "r²SCAN can give a metal moments that are too large, or that the real one lacks, and can choose the wrong order."], "values": {"log_moment_slope_with_log_volume": 0.12, "hydrostatic_bulk_modulus_GPa": 74.4}, "structure": {"cell": {"a": 4.26, "c": 15.724}, "sites": [["Sm", "4e", 0, 0, 0.1776], ["Sc", "4c", 0, 0.5, 0], ["Si", "4e", 0, 0, 0.3765]], "relaxed_in": "r²SCAN", "starting_structure": "a measured one from the Crystallography Open Database"}, "ground_state": {"method": "r²SCAN", "program": "our DFT code", "energy_above_hull_meV_per_atom": 0, "magnetic_order_without_4f_moments": "ferromagnetic"}, "notes_on_the_results": {"notes": ["With 2% less and more volume (steps of 0.02 in ln V), and the shape and atoms relaxed, in the same magnetic order, the pressure changes by +1.55 and −1.43 GPa, which is a bulk modulus of 74.4 GPa. Each 1% of volume changes a by 0.36% and c by 0.28%.", "The integral of the spin density's size, which is 0.36 μB per atom, changes by −0.34% when squeezed and by +0.15% when stretched, so d ln m/d ln V is 0.12. The net moment changes by +0.003 and −0.005 μB per formula unit."]}, "run_times": {"this_property": ["Our DFT code, r²SCAN relaxation in a fixed cell, 5 runs (6 atoms, 800 k-points, spin-polarised): from 16 s (1 step) to 28 s (4 steps) on 16 vCPUs (AMD EPYC), summing to 1.8 min."]}}